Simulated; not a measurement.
{"formula": "Co2B", "space_group": "I4/mcm", "property": "dilute substitutional solute", "of": {"solute": "C", "on_the_site_of": "B"}, "method": {"name": "r²SCAN supercell, relaxed in a fixed cell and corrected for its strain", "program": "dft", "known_error": "In pure non-magnetic metals, plain r²SCAN missed 22 measured heats of solution by 0.13 eV on average and up to 0.5, 32 changes of volume by 0.6 Å³ and up to 3.8, with transition metals' the worst, and 18 bindings with a vacancy by 0.07 eV and up to 0.2, and all three heats at saturation were 0.3 to 0.7 eV too high; no compound was checked; no magnet was checked in this functional."}, "notes": ["One atom of C took the place of one of B in a ferromagnetic supercell of 96 atoms that repeats every 9.8 Å, and the atoms were relaxed in the fixed cell.", "No site between the atoms was calculated. Each relaxation kept its starting symmetry, so a lower form with less would have been missed. Zero-point motion and the entropy of vibrations are left out.", "The remaining notes are on the crystal's structure and ground state.", "r²SCAN puts the magnetic metals Cr, Fe and Co too low in energy beside many of their compounds, so one that has been made can seem unstable, most of all where that element is among its competing phases.", "r²SCAN can give a metal moments that are too large, or that the real one lacks, and can choose the wrong order."], "structure": {"cell": {"a": 4.92, "c": 4.26}, "sites": [["Co", "8h", 0.1689, 0.6689, 0], ["B", "4a", 0, 0, 0.25]], "relaxed_in": "r²SCAN", "starting_structure": "a measured one from the Crystallography Open Database"}, "values": {"replaces": "B", "heat_of_solution_from_its_element_eV": 1.59, "chemical_potential_of_the_replaced_atom_for_that_heat_from_its_element_eV": -0.57, "heat_of_solution_at_saturation_eV": 1.59, "change_of_volume_Å3_per_solute_atom": -0.8}, "ground_state": {"method": "r²SCAN", "program": "dft", "energy_above_hull_meV_per_atom": 9, "magnetic_order": "ferromagnetic"}, "notes_on_the_results": {"notes": ["Its heat of solution on B is 1.59 eV, counted from graphite (space group P6_3/mmc). That is for the growth of the host that favours the solute most, with a chemical potential, counted from the element at 0 K, of −0.57 eV for B, in equilibrium with elemental Co. None of the compounds of C that were calculated would form first in that growth, so the heat at saturation is the same. The higher that is, the less dissolves there. The other elements' sites weren't calculated, and may be cheaper.", "Relaxing moves the nearest atoms: 8 Co by 0.03 Å inwards on average; 2 B by 0.14 Å outwards on average. By the cell's stress and the host's bulk modulus, each atom of C would shrink the crystal by 0.8 Å³, or 9% of a mean atom's volume. The C has next to no moment. It changes the crystal's net moment by −0.14 μB."]}, "run_times": {"this_property": ["Choice of a supercell: 2 s on 16 vCPUs (Intel Xeon).", "r²SCAN single point, 4 runs (spin-polarised): from 36 s (6 atoms, 3,200 k-points) to 7.8 min (96 atoms, 200 k-points) on 16 vCPUs (AMD EPYC), summing to 10 min.", "r²SCAN relaxation in a fixed cell, 2 runs (96 atoms, 16 k-points, spin-polarised): 86 s (4 steps) and 1.8 min (6 steps) on 16 vCPUs (AMD EPYC).", "Together these used 3.6 vCPU-hours.", "Its runs, timed or not, include those on the perfect crystal, but not any shared ones behind its elements' energies and its competing phases."]}}